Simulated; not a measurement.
{"formula": "LiAcPuO6", "space_group": "P312", "property": "refractive index and optical absorption", "method": {"name": "r²SCAN with spin–orbit coupling, by independent particles, with the shift that would give HSE06's gap without the coupling, and without excitons, local fields or phonons", "program": "dft", "known_error": "In our tests it missed 15 measured gaps of compounds of Tl, Pb or Bi by 0.4 eV on average, mostly too low, and eight refractive indices were 4% too high."}, "notes": ["Each transition is smeared by 0.1 eV, which limits how well an onset is placed.", "The remaining notes are on the crystal's structure and ground state.", "The ground state's two gaps alone don't show whether spin–orbit coupling has inverted the bands.", "Where empty 5f levels set the gap, that in r²SCAN can be far narrower than a hybrid functional's, and we haven't tested it against measurement.", "With spin–orbit coupling a gap in r²SCAN is usually too narrow, unless the bands are inverted, so it needn't be nearer the real one than the gap without."], "caution": "Some of these results are doubtful; see the notes after them.", "structure": {"cell": {"a": 5.34, "c": 5.359}, "sites": [["Li", "1a", 0, 0, 0], ["Ac", "1d", "1/3", "2/3", 0.5], ["Pu", "1e", "2/3", "1/3", 0], ["O", "6l", 0.3548, 0.0474, 0.2093]], "relaxed_in": "r²SCAN", "starting_structure": "a calculated one from the Alexandria database"}, "values": {"refractive_index_at_long_wavelengths": 2.29, "electronic_permittivity": 5.25, "refractive_index_at_589_nm": 2.53, "refractive_index_at_589_nm_by_polarisation": {"across c": 2.7, "along c": 2.19}, "birefringence_at_long_wavelengths": 0.075, "birefringence_at_589_nm": 0.507, "abbe_number": null, "onset_of_direct_absorption_at_1_per_μm_eV": 1.91, "onset_above_band_gap_eV": 0.02, "onset_of_direct_absorption_at_10_per_μm_eV": 1.96, "direct_absorption_at_589_nm_per_μm": 13, "efficiency_of_an_ideal_solar_cell_0.5_μm_thick_by_direct_absorption_percent": 24.5}, "ground_state": {"method": "r²SCAN", "program": "dft", "energy_above_hull_meV_per_atom": 138, "magnetic_order": "none"}, "notes_on_the_results": {"notes": ["Every transition is moved up by 1.73 eV, which without the coupling would make the least direct gap 2.17 eV, as in HSE06. The coupling narrows r²SCAN's least direct gap by 0.26 eV, to 0.18 eV, which the shift makes 1.91 eV. It narrows r²SCAN's band gap by 0.24 eV, and the same change turns the 2.13 eV in HSE06 into 1.89 eV.", "The absorption at 589 nm is rough: near that height above the edge, a sum on this k-mesh without the coupling is up to 30% off the converged absorption. The absorption that is given below without the coupling is the converged one.", "Up to 9 eV, the mean ε₂, smoothed by 0.1 eV, has peaks of 3.1 at 2.1 eV, 6.5 at 4.4 eV, 3.7 at 6.3 eV and 8.2 at 7.4 eV.", "Light of 589 nm lies above the direct gap, so the index there is the real part of a complex one, which we haven't tested and which can change fast with the wavelength. The mean index doesn't rise from 656 nm to 486, where it is 2.87 and 2.04, so it has no Abbe number.", "Sunlight (AM1.5G) offers 17.2 mA/cm² above the band gap of 1.89 eV, of which a film 500 nm thick on a mirror, with no reflection at its front, absorbs 16.7. With only the radiative loss of a perfect absorber with that gap, a film's efficiency would be 24.5%. That is as uncertain as the absorption near the edge.", "Without the coupling, by the same functional and shift, absorption would reach 1 per μm at 2.17 eV, which is 0.04 eV above its band gap of 2.13 eV; the index at 589 nm would be 2.45; a film's efficiency would be 18.0%.", "The shift exceeds the unshifted direct gap with the coupling, so the strength of the absorption near the edge is uncertain. The coupling could be strong enough here to have inverted the bands, which this crystal's symmetry wouldn't show. If it has, this isn't an ordinary insulator's spectrum. r²SCAN misplaces the f levels of Pu, so the transitions from or to them are unreliable.", "HSE06's own gap with the coupling is 1.76 eV, where this spectrum takes 1.89."]}, "run_times": {"this_property": ["r²SCAN single point, 2 runs (9 atoms): 10 s (81 k-points) and 28 s (7×7×7 k-mesh) on 4 vCPUs (Intel Xeon).", "HSE06 single point with band energies (9 atoms, 5×5×5 k-mesh, bands at 3 k-points): 3.0 min on 16 vCPUs (Intel Xeon).", "r²SCAN+SOC single point with band energies (9 atoms, 5×5×5 k-mesh, with a search for the band edges over many further k-points): 27 s on 16 vCPUs (AMD EPYC).", "r²SCAN+SOC ground state and band symmetries (9 atoms, 6×6×6 k-mesh): 35 s on 16 vCPUs (Intel Xeon).", "r²SCAN+SOC single point with independent-particle optics (9 atoms, 6×6×6 k-mesh, 24×24×24 k-mesh for the optics, 106 empty bands): 34 min on 32 vCPUs (Intel Xeon).", "r²SCAN single point with independent-particle optics (9 atoms, 6×6×6 k-mesh, 24×24×24 k-mesh for the optics, 53 empty bands): 2.2 min on 16 vCPUs (AMD EPYC).", "r²SCAN single point with independent-particle optics (9 atoms, 7×7×7 k-mesh, 53 empty bands, k·p interpolation between the k-points): 11 min on 4 vCPUs (Intel Xeon).", "Together these used 20 vCPU-hours."]}}